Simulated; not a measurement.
{"formula": "Al", "space_group": "Fm-3m", "property": "relaxed structure and ground state", "method": {"name": "r²SCAN+D3", "program": "dft", "in_general": "The crystal is relaxed with density functional theory in a plane-wave PAW code, using r²SCAN+D3, with spin. That is r²SCAN, a meta-GGA functional, with the D3(BJ) correction for dispersion forces. DFT starts from a learned potential's guess (PET-MAD or PET-OMat) where that lies near the starting structure, and from the starting structure too where the guess goes far. A few collinear magnetic orders are tried wherever a moment survives, and the relaxation keeps the starting symmetry unless such an order lowers it. All this is at 0 K, for perfectly ordered crystals, without zero-point energy, spin–orbit coupling or a Hubbard U. D3 adds an attraction between pairs of atoms, whose strength goes by their elements and their numbers of neighbours. It is used with Becke–Johnson damping and without its three-body term. D4 has one, but its pair terms differ too, since they depend on charges and have other fitted numbers. In the binding between layers, chains or molecules, that difference outweighed the triples in about half of 38 crystals that we compared. For some elements the pairs' strength can change abruptly with the number of neighbours, which put steps of up to 75 meV per atom in the energies of their measured crystals as we scaled the cells. Such steps turned up with Cr, Mn, Fe, Co, Ni, Ge, Mo, Tc, Ru, Pd, In, Sn, W, Re, Tl and Pb, though seldom with some of them."}, "values": {"volume_Å3_per_atom": 15.61, "density_g_per_cm3": 2.87, "formation_energy_eV_per_atom": 0.0, "band_gap_eV": 0.0, "magnetic_order": "none"}, "structure": {"cell": {"a": 3.967}, "sites": [["Al", "4a", 0, 0, 0]], "relaxed_in": "r²SCAN+D3", "starting_structure": "a measured one from the Crystallography Open Database", "before_relaxation": {"space_group": "Fm-3m", "cell": {"a": 4.05}, "sites": [["Al", "4a", 0, 0, 0]]}}, "measured": ["Measured at 298 K: a = 4.050 Å (Straumanis, Journal of Applied Physics, 1949; COD 9012002). The relaxed volume is 6.0% smaller."], "notes_on_the_results": {"notes": ["Relaxed Al: space group Fm-3m, 1 atom in the primitive cell, 15.61 Å³ per atom, 2.87 g/cm³", "Neighbours: Al has 12 Al at 2.81 Å [cuboctahedron].", "Formation energy: 0.000 eV per atom, from fcc Al (space group Fm-3m).", "Magnetism: no moments survive from a start with parallel spins.", "Band gap (r²SCAN+D3): none, so it is a metal. The density of states at the Fermi level, averaged over about 0.1 eV, is 0.37 per eV per atom."]}, "run_times": {"this_calculation": ["r²SCAN+D3 single point (1 atom, 8×8×8 k-mesh, spin-polarised): 1 s on 4 vCPUs (AMD EPYC).", "r²SCAN+D3 relaxation, 2 runs (1 atom, 4 steps): 2 s (18×18×18 k-mesh) and 3 s (24×24×24 k-mesh) on 4 vCPUs (AMD EPYC).", "r²SCAN+D3 single point with band energies (1 atom, 14×14×14 k-mesh, bands at 376 k-points): 1 s on 4 vCPUs (AMD EPYC).", "s-dftd3, D3 dispersion energies at several volumes (1 atom): 1 s on 4 vCPUs (AMD EPYC).", "Together these used 32 vCPU-seconds."]}}